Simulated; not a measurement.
{"formula": "Ti3Al5", "space_group": "P4/mmm", "property": "relaxed structure and formation energy", "method": {"name": "r²SCAN", "program": "dft", "known_error": "On alloys and other crystals with few anions or none in our tests, it missed measured formation enthalpies by 0.05 eV per atom and volumes by 1.5% on average. Its competing phases and elements may have used any of our builds. Put on one zero, their energies agreed within 0.13 meV per atom in nine of ten, but about one magnetic run in fifty ended in another state."}, "notes": ["A learned potential took the relaxation's first steps, and DFT finished it. No distortion of lower symmetry was looked for, except any that an order of spins or orbitals brings, so the crystal may be unstable against one.", "The hull is built from a list of measured and predicted phases of these elements, in the same method. Most of those were relaxed by a learned potential and then loosely by DFT, which in a few left the potential's cell as it was.", "In our tests the cohesive energies of 22 transition metals missed by 0.4 eV per atom on average, and a compound carries its elements' errors in proportion.", "The states at the Fermi level are averaged over about 0.1 eV.", "A label such as Ti1 counts that element's sites, in the structure's order.", "The formation energy is relative to ω-Ti (lower in r²SCAN than its usual form) and fcc Al.", "The relaxed crystal is itself among the listed phases, one from the Materials Project."], "caution": "Some of these results are doubtful; see the notes after them.", "structure": {"cell": {"a": 3.9, "c": 8.324}, "sites": [["Ti", "1a", 0, 0, 0], ["Ti", "1b", 0, 0, 0.5], ["Ti", "1c", 0.5, 0.5, 0], ["Al", "1d", 0.5, 0.5, 0.5], ["Al", "4i", 0, 0.5, 0.2489]], "relaxed_in": "r²SCAN", "before_relaxation": {"source": "a calculated one from the Alexandria database", "space_group": "P4/mmm", "cell": {"a": 3.914, "c": 8.355}, "sites": [["Ti", "1a", 0, 0, 0], ["Ti", "1b", 0, 0, 0.5], ["Ti", "1c", 0.5, 0.5, 0], ["Al", "1d", 0.5, 0.5, 0.5], ["Al", "4i", 0, 0.5, 0.248]]}}, "values": {"formation_energy_eV_per_atom": -0.433, "energy_above_hull_meV_per_atom": 31, "cohesive_energy_eV_per_atom": 4.43, "band_gap_eV": 0.0, "states_at_fermi_level_per_eV_per_atom": 0.61, "unenhanced_sommerfeld_coefficient_mJ_per_K2_per_mol_of_atoms": 1.44, "density_g_per_cm3": 3.65, "volume_Å3_per_atom": 15.83, "magnetic_order": "antiferromagnetic", "kind_of_order_is_decided_in_this_method": true, "net_moment_μB_per_formula_unit": 0.0, "dimensions_of_bonding": 3, "is_polar": false, "nearest_neighbours_Å": {"Al–Al": 2.76, "Ti–Al": 2.76, "Ti–Ti": 2.76}, "neighbours": {"Ti1": "4 Ti at 2.76 Å and 8 Al at 2.85 Å [cuboctahedron]", "Ti2": "12 Al (4 at 2.76 and 8 at 2.86 Å) [cuboctahedron]", "Ti3": "4 Ti at 2.76 Å and 8 Al at 2.85 Å [cuboctahedron]", "Al1": "4 Ti at 2.76 Å and 8 Al at 2.86 Å [cuboctahedron]", "Al2": "6 Al (4 at 2.76 and 2 at 2.86 Å) and 6 Ti (4 at 2.85 and 2 at 2.86 Å) [cuboctahedron]"}, "lowest_mixture_of_other_formulas": [{"formula": "TiAl2", "space_group": "I4_1/amd", "share_of_atoms": 0.75, "formation_energy_eV_per_atom": -0.471, "structure_is_from": "the Materials Project"}, {"formula": "TiAl", "space_group": "P4/mmm", "share_of_atoms": 0.25, "formation_energy_eV_per_atom": -0.444, "structure_is_from": "the Materials Project"}], "energy_above_that_mixture_meV_per_atom": 31}, "notes_on_the_results": {"notes": ["Another structure of this formula, one from Alexandria in space group I4/mmm, lies 23 meV per atom below the crystal. That structure has a formation energy of −0.456 eV per atom and 15.8 Å³ per atom, and is listed with 8 atoms in its primitive cell. On its own mesh of k-points, that structure's gap is zero in r²SCAN.", "DFT often gives a metal weak moments that the real one lacks, so this one's may not be real."]}, "run_times": {"relaxation_and_ground_state": ["The learned potential PET-MAD, first guess at the structure, which DFT may not use (8 atoms): 11 s on 4 vCPUs (Intel Xeon).", "r²SCAN single point, 10 runs: from 6 s (8 atoms, 294 k-points, light settings) to 57 s (8 atoms, 800 k-points, spin-polarised) on 4 vCPUs (Intel Xeon), summing to 3.7 min.", "r²SCAN single point, 4 runs (16 atoms, spin-polarised): from 4 s (150 k-points, light settings) to 13 s (192 k-points, light settings) on 16 vCPUs, summing to 37 s.", "r²SCAN relaxation, 4 runs (spin-polarised): from 8 s (8 atoms, 294 k-points, 5 steps) to 23 s (16 atoms, 400 k-points, 4 steps) on 16 vCPUs, summing to 60 s.", "r²SCAN single point with band energies (16 atoms, 400 k-points, bands at 87 k-points, spin-polarised): 25 s on 16 vCPUs (Intel Xeon).", "Together these used 48 vCPU-minutes."]}}